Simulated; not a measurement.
{"formula": "Ti3MoAs4", "space_group": "P-3m1", "property": "relaxed structure and formation energy", "method": {"name": "r²SCAN", "program": "dft", "known_error": "On compounds other than oxides and halides in our tests, it missed measured formation enthalpies by 0.06 eV per atom and volumes by 1.6% on average. Its competing phases and elements may have used any of our builds. Put on one zero, their energies agreed within 0.13 meV per atom in nine of ten, but about one magnetic run in fifty ended in another state."}, "notes": ["A learned potential took the relaxation's first steps, and DFT finished it. No distortion of lower symmetry was looked for, except any that an order of spins or orbitals brings, so the crystal may be unstable against one.", "The hull is built from a list of measured and predicted phases of these elements, in the same method. Most of those were relaxed by a learned potential and then loosely by DFT, which in a few left the potential's cell as it was.", "In our tests the cohesive energies of 22 transition metals missed by 0.4 eV per atom on average, and a compound carries its elements' errors in proportion.", "The states at the Fermi level are averaged over about 0.1 eV.", "A label such as Ti1 counts that element's sites, in the structure's order.", "The formation energy is relative to ω-Ti (lower in r²SCAN than its usual form), bcc Mo and black As (not its usual form).", "Our list of phases has no other structure of this formula, so none was compared."], "caution": "Some of these results are doubtful; see the notes after them.", "values": {"formation_energy_eV_per_atom": -0.805, "energy_above_hull_meV_per_atom": 67, "cohesive_energy_eV_per_atom": 4.7, "band_gap_eV": 0.0, "states_at_fermi_level_per_eV_per_atom": 0.52, "unenhanced_sommerfeld_coefficient_mJ_per_K2_per_mol_of_atoms": 1.23, "density_g_per_cm3": 6.48, "volume_Å3_per_atom": 17.26, "magnetic_order": "antiferromagnetic", "kind_of_order_is_decided_in_this_method": true, "net_moment_μB_per_formula_unit": 0.0, "dimensions_of_bonding": 3, "is_polar": false, "nearest_neighbours_Å": {"Ti–As": 2.58, "Mo–As": 2.6}, "neighbours": {"Ti1": "6 As at 2.58 Å and 2 Ti at 3.11 Å [TiAs₆ octahedron]", "Ti2": "6 As (3 at 2.58 and 3 at 2.60 Å), 1 Ti at 3.11 Å and 1 Mo at 3.18 Å [TiAs₆ octahedron, angles 86 to 93°]", "Mo": "6 As at 2.60 Å and 2 Ti at 3.18 Å [MoAs₆ octahedron, angles 87 to 93°]", "As1": "6 Ti at 2.58 Å", "As2": "3 Mo at 2.60 Å and 3 Ti at 2.60 Å"}, "shortest_distances_of_other_pairs_Å": {"Mo–Mo": 3.56}, "lowest_mixture_of_other_formulas": [{"formula": "TiAs", "space_group": "P6_3/mmc", "share_of_atoms": 0.75, "formation_energy_eV_per_atom": -1.06, "structure_is_from": "the Materials Project"}, {"formula": "Mo5As4", "space_group": "I4/m", "share_of_atoms": 0.161, "formation_energy_eV_per_atom": -0.315, "structure_is_from": "the Materials Project"}, {"formula": "Mo2As3", "space_group": "C2/m", "share_of_atoms": 0.089, "formation_energy_eV_per_atom": -0.299, "structure_is_from": "the Materials Project"}], "energy_above_that_mixture_meV_per_atom": 67}, "structure": {"cell": {"a": 3.562, "c": 12.57}, "sites": [["Ti", "1a", 0, 0, 0], ["Ti", "2c", 0, 0, 0.2473], ["Mo", "1b", 0, 0, 0.5], ["As", "2d", "1/3", "2/3", 0.1237], ["As", "2d", "1/3", "2/3", 0.6262]], "relaxed_in": "r²SCAN", "before_relaxation": {"source": "a calculated one from the Materials Project", "space_group": "P-3m1", "cell": {"a": 3.515, "c": 12.931}, "sites": [["Ti", "1a", 0, 0, 0], ["Ti", "2c", 0, 0, 0.2471], ["Mo", "1b", 0, 0, 0.5], ["As", "2d", "1/3", "2/3", 0.1236], ["As", "2d", "1/3", "2/3", 0.6261]]}}, "notes_on_the_results": {"notes": ["Through its 6 As, Ti1 shares faces with 2 Ti, edges with 6 Ti, and corners with 12 Ti (Ti–As–Ti 133°). Through its 6 As, Ti2 shares faces with 1 Ti and 1 Mo, edges with 6 Ti, and corners with 6 Ti (Ti–As–Ti 133°) and 6 Mo. Through its 6 As, Mo shares faces with 2 Ti, edges with 6 Mo, and corners with 12 Ti.", "Only some starts reach its moments, and DFT often gives such a metal moments that the real one lacks, so this one's may not be real."]}, "run_times": {"relaxation_and_ground_state": ["The learned potential PET-MAD, first guess at the structure, which DFT may not use (8 atoms): 17 s on 4 vCPUs (Intel Xeon).", "r²SCAN single point, 10 runs (8 atoms): from 7 s (300 k-points, light settings) to 26 s (300 k-points, spin-polarised, light settings) on 4 vCPUs (AMD EPYC), summing to 2.0 min.", "r²SCAN single point, 7 runs (16 atoms, spin-polarised): from 8 s (144 k-points, light settings) to 45 s (392 k-points) on 16 vCPUs, summing to 2.3 min.", "r²SCAN relaxation, 5 runs: from 5 s (8 atoms, 324 k-points, 4 steps) to 28 s (16 atoms, 144 k-points, spin-polarised, 5 steps) on 16 vCPUs (AMD EPYC), summing to 82 s.", "r²SCAN single point with band energies (16 atoms, 392 k-points, bands at 240 k-points, spin-polarised): 63 s on 16 vCPUs (AMD EPYC).", "Together these used 85 vCPU-minutes."]}}